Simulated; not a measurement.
{"formula": "Y4As2PTe", "space_group": "P2/m", "property": "plasma frequency and Fermi velocity", "method": {"name": "r²SCAN+rVV10", "program": "The DFT code and BoltzTraP2 26.3.1", "known_error": "In our tests on 28 metals, its plasma frequencies missed the measured ones by 13% in the median and were mostly too high, most of all in the magnets Fe and FeSn, at 1.7 and 2.6 times the measured."}, "notes": ["BoltzTraP2 interpolated the bands from 732 irreducible k-points. The sums over the Fermi surface are at 300 K, without spin–orbit coupling. The plasma frequency is Drude's, unscreened. All electrons are taken to have one mean free path λ, which isn't calculated. Correlations that make electrons heavier are left out."], "structure": {"cell": {"a": 7.154, "b": 4.125, "c": 7.194, "beta": 109.23}, "sites": [["Y", "2m", 0.2466, 0, 0.7623], ["Y", "2n", 0.2355, 0.5, 0.2303], ["As", "1a", 0, 0, 0], ["As", "1f", 0, 0.5, 0.5], ["P", "1e", 0.5, 0.5, 0], ["Te", "1g", 0.5, 0, 0.5]], "relaxed_in": "r²SCAN+rVV10", "starting_structure": "a calculated one from the Alexandria database"}, "values": {"plasma_frequency_eV": 3.83, "rms_fermi_velocity_1e5_m_per_s": 8.08, "resistivity_times_mean_free_path_1e-16_ohm_m2": 27.2, "lowest_plasma_frequency_eV": 3.71, "highest_plasma_frequency_eV": 3.99, "resistivity_times_mean_free_path_along_best_axis_1e-16_ohm_m2": 25.6, "resistivity_times_mean_free_path_along_worst_axis_1e-16_ohm_m2": 28.9}, "ground_state": {"method": "r²SCAN+rVV10", "program": "dft", "energy_above_hull_meV_per_atom": 39, "magnetic_order": "none"}, "notes_on_the_results": {"notes": ["The plasma frequency is 3.99 eV along b, 3.79 at 7° from the normal to the bc plane and 3.71 at 7° from c, with a root mean square of 3.83. On their own k-mesh, these sums have 0.22 states per eV and atom at the Fermi level.", "The resistivity times λ is 25.6 × 10⁻¹⁶ Ω m² along b, 27.4 at 15° from the normal to the bc plane and 28.9 at 15° from c, with a harmonic mean of 27.2."]}, "run_times": {"this_property": ["r²SCAN+rVV10 single point with band energies, 5 runs (8 atoms, 240 k-points): from 11 s (bands at 113 k-points) to 15 s (bands at 732 k-points) on 16 vCPUs (AMD EPYC), summing to 65 s.", "BoltzTraP2, band interpolation and Boltzmann transport, 3 runs (8 atoms, 2 bands): from 5 s (113 irreducible k-points) to 7 s (732 irreducible k-points) on 4 vCPUs (AMD EPYC), summing to 18 s.", "Together these used 19 vCPU-minutes."]}}